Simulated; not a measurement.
{"formula": "CrOF3", "space_group": "P4_1", "property": "magnetic ordering temperature, exchange couplings and magnons", "method": {"name": "r²SCAN+U (U = 1 eV on Cr) fit to collinear orders' energies, with a classical Monte Carlo", "program": "The DFT code and UppASD 6.0.2", "known_error": "On oxides and fluorides with a U it was mostly too low, and came within a quarter of the measured ordering temperature for 7 of 9 in our first test but only 1 of 11 in a second, where it gave 0.1 to 2 times the measured one, and it was far too high for a ferromagnetic iodide."}, "notes": ["The couplings are from the energies of collinear orders, with the relaxed crystal held. 13 runs were made, in cells of up to 40 atoms. The k-meshes have 24 to 75 points.", "The Curie–Weiss temperature is much rougher than an ordering temperature, and can have the wrong sign where couplings compete.", "A coupling's neighbours are the number of such pairs that an atom of its first site has, on average.", "With the same couplings, quantum spins S would have mean-field and Curie–Weiss temperatures (S + 1)/S times as large as these classical ones.", "With a U the couplings and magnons may still be too strong. Classical spins order too low, which can hide that in the temperature.", "The remaining notes are on the crystal's structure and ground state.", "In our tests on five chlorides and bromides, the gap in r²SCAN with a U was up to 1.5 eV too narrow. We have tested no fluoride, whose gap may be several eV too narrow.", "r²SCAN+U can choose the wrong magnetic order, or give one to a crystal that really has none."], "values": {"curie_temperature_K": 16, "mean_field_temperature_K": 22, "curie_weiss_temperature_K": 22, "model_keeps_the_order": true, "magnon_bandwidth_meV": 22, "spin_wave_stiffness_meV_Å2": 31, "exchange_stiffness_pJ_per_m": 0.21, "mean_spins_with_what_they_induce_μB": {"Cr": 1.0}, "chief_couplings": [{"pair": "Cr–Cr", "distance_Å": 3.63, "neighbours": 2, "J_meV": 1.43}, {"pair": "Cr–Cr", "distance_Å": 3.92, "neighbours": 2, "J_meV": 0.2}, {"pair": "Cr–Cr", "distance_Å": 4.64, "neighbours": 2, "J_meV": 0.89}, {"pair": "Cr–Cr", "distance_Å": 4.79, "neighbours": 2, "J_meV": -0.04}, {"pair": "Cr–Cr", "distance_Å": 5.0, "neighbours": 2, "J_meV": 0.35}, {"pair": "Cr–Cr", "distance_Å": 5.15, "neighbours": 4, "J_meV": 0.03}]}, "structure": {"cell": {"a": 5.152, "c": 8.871}, "sites": [["Cr", "4a", 0.0713, 0.3883, 0], ["O", "4a", 0.1827, 0.5792, 0.4143], ["F", "4a", 0.0651, 0.8183, 0.6621], ["F", "4a", 0.0771, 0.6489, 0.1241], ["F", "4a", 0.2944, 0.5554, 0.8768]], "relaxed_in": "r²SCAN+U (U = 1 eV on Cr)", "starting_structure": "a calculated one from the Materials Project"}, "ground_state": {"method": "r²SCAN+U", "program": "dft", "energy_above_hull_meV_per_atom": 165, "magnetic_order": "ferromagnetic"}, "notes_on_the_results": {"notes": ["They are fitted to E = −Σ J e·e over pairs of unit vectors, so a positive J favours parallel spins. There are 7 couplings, out to 5.2 Å, which take in those of longer bonds. The fit misses the energies by 0.00 meV per spin, where those energies span 5.5 meV per spin.", "All of one atom's couplings add up to: Cr +5.81 meV.", "In the model this order is stable against every small turn, so no spiral, canting or other order lies lower.", "The magnons are from linear spin-wave theory without anisotropy. Their stiffness is the geometric mean of three principal values that run from 23 to 54 meV Å²."]}, "run_times": {"this_property": ["r²SCAN+U single point, 12 runs (spin-polarised): from 14 s to 45 s (both of those: 40 atoms, 24 k-points) on 16 vCPUs, summing to 4.5 min.", "r²SCAN+U single point (20 atoms, 75 k-points, spin-polarised): 26 s on 4 vCPUs (AMD EPYC).", "UppASD, classical Heisenberg Monte Carlo temperature scan with the model's ground state and spin waves (4 spins and 28 couplings per cell, supercells of some thousands of spins): 29 s on 16 vCPUs (AMD EPYC).", "Together these used 81 vCPU-minutes."]}}